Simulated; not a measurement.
{"formula": "YOF", "space_group": "F-43m", "property": "effective masses", "method": {"name": "r²SCAN without spin–orbit coupling or phonons, as the bare bands' conductivity masses, averaged over each edge's carriers at 300 K", "program": "The DFT code and BoltzTraP2 26.3.1", "known_error": "We have no test on bands as narrow as its holes', whose masses depend strongly on the functional, and whose real carriers often hop as small polarons, while in our tests the electrons' masses of 12 semiconductors were 8% off HSE06's."}, "notes": ["The distance to the next band is the least at one k-point, among the states within 0.1 eV of the edge.", "Coordinates of k are in the reciprocal axes of the conventional cell.", "The remaining notes are on the crystal's structure and ground state.", "The gap in r²SCAN is typically 20 to 30% too narrow, by our tests."], "structure": {"cell": {"a": 5.382}, "sites": [["Y", "4a", 0, 0, 0], ["O", "4c", 0.25, 0.25, 0.25], ["F", "4d", 0.75, 0.75, 0.75]], "relaxed_in": "r²SCAN", "starting_structure": "a calculated one from the Materials Project"}, "values": {"electron_mass_mₑ": 2.2, "electron_density_of_states_mass_mₑ": 4.4, "effective_density_of_conduction_states_at_300_K_per_cm3": 2.3e+20, "conduction_bottom_at": "X", "distance_to_the_next_conduction_band_eV": 1.78, "hole_mass_mₑ": 4.0, "hole_density_of_states_mass_mₑ": 23, "effective_density_of_valence_states_at_300_K_per_cm3": 2.8e+21, "valence_top_at": "near k = (1, 0.17, 0.17)", "distance_to_the_next_valence_band_eV": 0.0}, "ground_state": {"method": "r²SCAN", "program": "dft", "energy_above_hull_meV_per_atom": 47, "magnetic_order": "none"}, "notes_on_the_results": {"notes": ["The remaining notes are on the crystal's structure and ground state.", "The crystal lies 47 meV per atom above another structure of this formula, a measured one (COD 2106385) in space group R-3m."]}, "run_times": {"this_property": ["r²SCAN single point with band energies, 6 runs (3 atoms, 6×6×6 k-mesh): from 3 s (bands at 1 k-point) to 6 s (bands at 320 k-points) on 4 vCPUs (AMD EPYC), summing to 28 s.", "BoltzTraP2, band interpolation and Boltzmann transport (3 atoms, 4 bands, 539 irreducible k-points): 18 s on 4 vCPUs (AMD EPYC).", "Together these used 3.1 vCPU-minutes."]}}